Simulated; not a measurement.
{"formula": "Ti3IrPdIn3", "space_group": "P-6", "property": "relaxed structure and formation energy", "method": {"name": "r²SCAN", "program": "dft", "known_error": "On alloys and other crystals with few anions or none in our tests, it missed measured formation enthalpies by 0.05 eV per atom and volumes by 1.5% on average. Its competing phases and elements may have used any of our builds. Put on one zero, their energies agreed within 0.13 meV per atom in nine of ten, but about one magnetic run in fifty ended in another state."}, "notes": ["A learned potential took the relaxation's first steps, and DFT finished it. No distortion of lower symmetry was looked for, except any that an order of spins or orbitals brings, so the crystal may be unstable against one.", "The values with spin–orbit coupling rest on a further run, with no atom moved and the spins started along c. All the others leave it out.", "The hull is built from a list of measured and predicted phases of these elements, in the same method. Most of those were relaxed by a learned potential and then loosely by DFT, which in a few left the potential's cell as it was.", "In our tests the cohesive energies of 22 transition metals missed by 0.4 eV per atom on average, and a compound carries its elements' errors in proportion.", "The states at the Fermi level are averaged over about 0.1 eV.", "Our list of phases has no other structure of this formula, so none was compared."], "caution": "Some of these results are doubtful; see the notes after them.", "structure": {"cell": {"a": 7.384, "c": 3.036}, "sites": [["Ti", "3j", 0.0696, 0.3196, 0], ["Ir", "1b", 0, 0, 0.5], ["Pd", "1d", "1/3", "2/3", 0.5], ["In", "3k", 0.4324, 0.3415, 0.5]], "relaxed_in": "r²SCAN", "before_relaxation": {"source": "a calculated one from the Open Quantum Materials Database", "space_group": "P-6", "cell": {"a": 7.397, "c": 3.061}, "sites": [["Ti", "3j", 0.0675, 0.3166, 0], ["Ir", "1b", 0, 0, 0.5], ["Pd", "1d", "1/3", "2/3", 0.5], ["In", "3k", 0.4332, 0.3436, 0.5]]}}, "values": {"formation_energy_eV_per_atom": -0.535, "energy_above_hull_meV_per_atom": 12, "cohesive_energy_eV_per_atom": 4.59, "band_gap_eV": 0.0, "states_at_fermi_level_per_eV_per_atom": 0.54, "unenhanced_sommerfeld_coefficient_mJ_per_K2_per_mol_of_atoms": 1.27, "density_g_per_cm3": 9.11, "volume_Å3_per_atom": 17.92, "magnetic_order": "ferrimagnetic", "kind_of_order_is_decided_in_this_method": false, "net_moment_μB_per_formula_unit": 0.09, "formation_energy_with_spin_orbit_eV_per_atom": -0.536, "band_gap_with_spin_orbit_eV": 0.0, "states_at_fermi_level_with_spin_orbit_per_eV_per_atom": 0.54, "dimensions_of_bonding": 3, "is_polar": false, "nearest_neighbours_Å": {"Ti–Ir": 2.63, "Ti–Pd": 2.77, "Pd–In": 2.84}, "neighbours": {"Ti": "2 Ir at 2.63 Å, 2 Pd at 2.77 Å, 6 In (2 at 3.01 and 4 at 3.04 Å) and 2 Ti at 3.04 Å", "Ir": "6 Ti at 2.63 Å, 3 In at 2.92 Å and 2 Ir at 3.04 Å", "Pd": "6 Ti at 2.77 Å, 3 In at 2.84 Å and 2 Pd at 3.04 Å", "In": "1 Pd at 2.84 Å, 1 Ir at 2.92 Å, 6 Ti (2 at 3.01 and 4 at 3.04 Å) and 4 In (2 at 3.04 and 2 at 3.05 Å)"}, "lowest_mixture_of_other_formulas": [{"formula": "Ti2Ir", "space_group": "I4/mmm", "share_of_atoms": 0.375, "formation_energy_eV_per_atom": -0.781, "structure_is_by_analogy": true}, {"formula": "Pd2In3", "space_group": "P-3m1", "share_of_atoms": 0.312, "formation_energy_eV_per_atom": -0.556, "structure_is_from": "the Materials Project"}, {"formula": "TiIn", "space_group": "P4/mmm", "share_of_atoms": 0.167, "formation_energy_eV_per_atom": -0.263, "structure_is_from": "the Materials Project"}, {"formula": "Ti2In5", "space_group": "P4/mbm", "share_of_atoms": 0.146, "formation_energy_eV_per_atom": -0.251, "structure_is_from": "the Materials Project"}], "energy_above_that_mixture_meV_per_atom": 12}, "notes_on_the_results": {"notes": ["Another order lies about as low in the rougher runs, and the net moment is small, so the kind of order isn't decided.", "The formation energy is relative to ω-Ti (lower in r²SCAN than its usual form), fcc Ir, fcc Pd (ferromagnetic in r²SCAN, unlike the real metal; the moments lower that metal by about 10 meV per Pd atom) and tetragonal In.", "DFT often gives a metal weak moments that the real one lacks, so this one's may not be real.", "In its magnetic order, a distortion strains the crystal by up to 0.3% and shifts atoms by up to 0.04 Å, which is averaged out in the structure that is given."]}, "run_times": {"relaxation_and_ground_state": ["The learned potential PET-MAD, first guess at the structure, which DFT may not use (8 atoms): 9 s on 4 vCPUs (AMD EPYC).", "r²SCAN single point, 5 runs (8 atoms): from 11 s (300 k-points, light settings) to 21 s (768 k-points) on 4 vCPUs (AMD EPYC), summing to 83 s.", "r²SCAN single point, 10 runs (spin-polarised): from 13 s (8 atoms, 300 k-points, light settings) to 2.9 min (16 atoms, 216 k-points, light settings) on 16 vCPUs (AMD EPYC), summing to 9.0 min.", "r²SCAN relaxation, 5 runs: from 12 s (8 atoms, 768 k-points, 5 steps) to 3.0 min (8 atoms, 768 k-points, spin-polarised, 14 steps) on 16 vCPUs (AMD EPYC), summing to 6.1 min.", "r²SCAN relaxation (8 atoms, 300 k-points, 5 steps): 21 s on 4 vCPUs (AMD EPYC).", "r²SCAN single point with band energies (8 atoms, 768 k-points, bands at 420 k-points, spin-polarised): 57 s on 16 vCPUs (AMD EPYC).", "r²SCAN single point with density of states (8 atoms, 144 k-points, 1,152-point k-mesh for the density of states, spin-polarised): 21 s on 16 vCPUs (AMD EPYC).", "r²SCAN+SOC single point with density of states (8 atoms, 144 k-points, 1,152-point k-mesh for the density of states): 1.7 min on 16 vCPUs (AMD EPYC).", "Together these used 5.0 vCPU-hours."]}}